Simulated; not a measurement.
{"formula": "In2GaNpBr6", "space_group": "R3", "property": "relaxed structure and formation energy", "method": {"name": "r²SCAN+rVV10", "program": "dft", "known_error": "On compounds of Pa to Cm in our tests, with or without rVV10, it missed over 50 measured formation enthalpies by 0.07 to 0.08 eV per atom and 147 volumes by 2.2% on average."}, "notes": ["A learned potential took the relaxation's first steps, and DFT finished it. No distortion of lower symmetry was looked for, except any that an order of spins or orbitals brings, so the crystal may be unstable against one.", "The values with spin–orbit coupling rest on a further run, with no atom moved and the spins started along c. All the others leave it out. With Pa to Cm we haven't tested the coupling's effect on the formation energy against measurement, and it can differ much between functionals and between programs.", "The hull is built from a list of measured and predicted phases of these elements, in the same method. Most of those were relaxed by a learned potential and then loosely by DFT, which in a few left the potential's cell as it was.", "In our tests the cohesive energies of Th to Cm missed by up to 1 eV per atom.", "A label such as In1 counts that element's sites, in the structure's order.", "Our list of phases has no other structure of this formula, so none was compared.", "A partly filled 5f shell has several states in r²SCAN, and a calculation can end in one that is up to 0.1 eV per atom above the lowest, with another gap and another ranking of the magnetic orders.", "The moments on neptunium are the spins alone, without the orbital moment, which opposes the spin and is usually as large or larger. The real moments on neptunium, and their order, may be quite different, or they may vanish.", "Neptunium has no stable isotope, so this crystal is radioactive.", "r²SCAN+rVV10 can choose the wrong magnetic order, or give one to a crystal that really has none."], "caution": "Some of these results are doubtful; see the notes after them.", "structure": {"cell": {"a": 8.157, "c": 18.418}, "sites": [["In", "3a", 0, 0, 0], ["In", "3a", 0, 0, 0.484], ["Ga", "3a", 0, 0, 0.2273], ["Np", "3a", 0, 0, 0.7141], ["Br", "9b", -0.0051, 0.4044, 0.4573], ["Br", "9b", 0.0732, 0.6856, 0.2782]], "relaxed_in": "r²SCAN+rVV10", "before_relaxation": {"source": "a calculated one from the Alexandria database", "space_group": "R3", "cell": {"a": 8.058, "c": 20.781}, "sites": [["In", "3a", 0, 0, 0], ["In", "3a", 0, 0, 0.4948], ["Ga", "3a", 0, 0, 0.2051], ["Np", "3a", 0, 0, 0.6989], ["Br", "9b", 0.0041, 0.4032, 0.44], ["Br", "9b", 0.0736, 0.7046, 0.2766]]}}, "values": {"formation_energy_eV_per_atom": -1.107, "energy_above_hull_meV_per_atom": 106, "cohesive_energy_eV_per_atom": 3.32, "band_gap_eV": 1.86, "gap_is_direct": false, "least_direct_gap_eV": 1.89, "density_g_per_cm3": 4.77, "volume_Å3_per_atom": 35.37, "magnetic_order": "ferromagnetic", "kind_of_order_is_decided_in_this_method": false, "net_moment_μB_per_formula_unit": 4.0, "formation_energy_with_spin_orbit_eV_per_atom": -1.079, "band_gap_with_spin_orbit_eV": 1.79, "dimensions_of_bonding": 3, "is_polar": true, "nearest_neighbours_Å": {"Np–Br": 2.88, "Ga–Br": 3.06, "In–Br": 3.22}, "neighbours": {"In1": "6 Br (3 at 3.28 and 3 at 3.34 Å)", "In2": "6 Br (3 at 3.22 and 3 at 3.36 Å)", "Ga": "6 Br (3 at 3.06 and 3 at 3.09 Å) [GaBr₆ octahedron, angles 78 to 111°]", "Np": "6 Br (3 at 2.88 and 3 at 2.90 Å) [NpBr₆ octahedron, angles 82 to 98°]", "Br1": "1 Np at 2.88 Å, 1 Ga at 3.09 Å and 2 In at 3.34 and 3.36 Å", "Br2": "1 Np at 2.90 Å, 1 Ga at 3.06 Å and 2 In at 3.22 and 3.28 Å"}, "lowest_mixture_of_other_formulas": [{"formula": "In2NpBr5", "space_group": "Pnma", "share_of_atoms": 0.6, "formation_energy_eV_per_atom": -1.352, "structure_is_from": "Alexandria"}, {"formula": "InGaBr3", "space_group": "P2_1/c", "share_of_atoms": 0.25, "formation_energy_eV_per_atom": -0.829, "structure_is_from": "OQMD"}, {"formula": "NpBr3", "space_group": "P6_3/m", "share_of_atoms": 0.1, "formation_energy_eV_per_atom": -1.952, "structure_is_from": "the Materials Project"}, {"formula": "Ga", "share_of_atoms": 0.05}], "energy_above_that_mixture_meV_per_atom": 106}, "notes_on_the_results": {"notes": ["The crystal's relaxation moved far from the starting structure.", "Through its 6 Br, In1 shares a face with 1 Ga, edges with 3 Np, and corners with 6 In (In–Br–In 109 to 126°) and 3 Ga. Through its 6 Br, In2 shares a face with 1 Np, edges with 3 Ga, and corners with 6 In (In–Br–In 109 to 126°) and 3 Np. Through its 6 Br, Ga shares a face with 1 In, edges with 3 In, and corners with 3 In and 6 Np. Through its 6 Br, Np shares a face with 1 In, edges with 3 In, and corners with 3 In and 6 Ga.", "The formation energy is relative to fcc In, α-Ga, α-Np and solid Br₂.", "The magnetic order is undecided, since the lowest states are too close to rank with confidence. The spins lie 7.7 Å or more apart and hardly couple, so they would be paramagnetic at all but the lowest temperatures.", "The band gap is indirect, from the zone-boundary point k = (0, 0, 1.5) to the zone-boundary point k = (0.5, 0, 0.5). Both edges of the gap belong to the majority spin. The least direct gap within one spin lies at the zone-boundary point k = (0, 0, 1.5). r²SCAN puts the filled 5f levels of neptunium too high and the empty ones too low, so the real gap may be much wider than r²SCAN's, as it was by 1.5 to 2 eV in our tests of three dioxides. Here k is in the reciprocal axes of the conventional cell."]}, "run_times": {"relaxation_and_ground_state": ["The learned potential PET-OMat, first guess at the structure, which DFT may not use (10 atoms): 7 s on 4 vCPUs (AMD EPYC).", "r²SCAN+rVV10 single point, 3 runs (10 atoms, spin-polarised): from 68 s (3×3×3 k-mesh, light settings) to 3.4 min (3×3×3 k-mesh) on 4 vCPUs (Intel Xeon), summing to 6.4 min.", "r²SCAN+rVV10 single point, 7 runs (spin-polarised, light settings): from 30 s (10 atoms, 4×4×4 k-mesh) to 76 s (20 atoms, 32 k-points) on 16 vCPUs (Intel Xeon), summing to 5.6 min.", "r²SCAN+rVV10 relaxation, 5 runs (spin-polarised): from 75 s (10 atoms, 3×3×3 k-mesh, 2 steps) to 9.0 min (20 atoms, 64 k-points, 2 steps) on 16 vCPUs (Intel Xeon), summing to 20 min.", "r²SCAN+rVV10 single point with band energies, 2 runs (10 atoms, 128 k-points, spin-polarised): 1.9 min (bands at 46 k-points) and 1.9 min (bands at 50 k-points) on 16 vCPUs (Intel Xeon).", "r²SCAN+rVV10 single point with band energies (10 atoms, 3×3×3 k-mesh, bands at 12 k-points, spin-polarised): 2.4 min on 4 vCPUs (Intel Xeon).", "r²SCAN+rVV10+SOC single point with band energies (10 atoms, 3×3×3 k-mesh, bands at 12 k-points): 2.5 min on 16 vCPUs (Intel Xeon).", "Together these used 9.1 vCPU-hours."]}}